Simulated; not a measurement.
{"formula": "Sr2Cu3O5", "space_group": "Immm", "property": "a calculation that gave no result", "of": {"calculation": "a slab", "settings": {"faces": 3, "most_electrons": 3000, "hybrid_electrons": 1200, "states": true, "thickness": 12, "hybrid": true}, "face": "(0 1 1)", "cut": "1 of 3"}, "method": {"name": "a slab, for the crystal as relaxed in r²SCAN", "program": "dft"}, "notes": ["The remaining notes are on the crystal's structure and ground state.", "A real form can lie above another if it is made at high pressure or temperature. DFT can also misrank two forms, as r²SCAN puts rutile above anatase, and hcp Co above bcc.", "r²SCAN can choose the wrong magnetic order, or give one to a crystal that really has none."], "caution": "The crystal's structure or ground state is in some doubt; see the notes after the results.", "structure": {"cell": {"a": 3.409, "b": 3.902, "c": 18.587}, "sites": [["Sr", "4i", 0, 0, 0.3941], ["Cu", "2a", 0, 0, 0], ["Cu", "4i", 0, 0, 0.2112], ["O", "2d", 0.5, 0, 0.5], ["O", "4i", 0, 0, 0.1039], ["O", "4j", 0.5, 0, 0.2823]], "relaxed_in": "r²SCAN", "starting_structure": "a calculated one from the Materials Project"}, "ground_state": {"method": "r²SCAN", "program": "dft", "energy_above_hull_meV_per_atom": 46, "magnetic_order": "antiferromagnetic"}, "notes_on_the_results": {"notes": ["The slab of (0 1 1) gave no values. A run needed more time or memory than it was given.", "The remaining notes are on the crystal's structure and ground state.", "Another structure of this formula, one from the Materials Project in space group Cmmm, lies 38 meV per atom below the crystal.", "Without a U, the gap in r²SCAN of a compound with moments on an open d shell can be several times too narrow."]}, "run_times": {"this_calculation": ["The learned potential PET-OMat, first guess at the structure, which DFT may not use (20 atoms): 9 s on 4 vCPUs (AMD EPYC).", "The learned potential PET-OMat, screening and relaxations of candidate slabs, 5 runs: from 1.7 min (at most 96 atoms, 1 face) to 5.7 min (at most 96 atoms, 9 faces) on 16 vCPUs (AMD EPYC), summing to 16 min.", "r²SCAN single point, 5 runs (spin-polarised, cell with vacuum): from 5.7 min (60 atoms, 36 k-points) to 2.1 h (100 atoms, 48 k-points) on 32 vCPUs, summing to 4.9 h.", "r²SCAN single point, 13 runs (spin-polarised): from 40 s (20 atoms, 144 k-points) to 55 min (100 atoms, 15 k-points, cell with vacuum) on 16 vCPUs (AMD EPYC), summing to 2.9 h.", "r²SCAN relaxation in a fixed cell, 6 runs (spin-polarised, cell with vacuum): from 7.3 min (40 atoms, 25 k-points, 6 steps) to 2.5 h (100 atoms, 12 k-points, 11 steps) on 16 vCPUs (AMD EPYC), summing to 6.1 h.", "r²SCAN relaxation in a fixed cell, 2 runs (spin-polarised, cell with vacuum): 69 min (80 atoms, 9 k-points, 6 steps) and 82 min (120 atoms, 20 k-points, 9 steps) on 32 vCPUs (AMD EPYC).", "r²SCAN single point with band energies, 3 runs (spin-polarised): from 22 s (20 atoms, 108 k-points, bands at 1 k-point) to 78 min (100 atoms, 15 k-points, bands at 17 k-points, cell with vacuum) on 16 vCPUs (AMD EPYC), summing to 1.8 h.", "r²SCAN single point with band energies (20 atoms, 36 k-points, bands at 1 k-point, spin-polarised): 30 s on 4 vCPUs (AMD EPYC).", "HSE06 single point with band energies (20 atoms, 36 k-points, bands at 6 k-points, spin-polarised): 3.5 min on 16 vCPUs (AMD EPYC).", "HSE06 single point, with its SCF unconverged (40 atoms, 16 k-points, spin-polarised, cell with vacuum): 5.8 min on 16 vCPUs (AMD EPYC).", "HSE06 single point, with its SCF unconverged (80 atoms, 9 k-points, spin-polarised, cell with vacuum): 19 min on 32 vCPUs (AMD EPYC).", "HSE06 single point (40 atoms, 16 k-points, spin-polarised, cell with vacuum): 79 min on 16 vCPUs (AMD EPYC).", "r²SCAN relaxation in a fixed cell, with its SCF unconverged (80 atoms, 9 k-points, spin-polarised, cell with vacuum): 13 min on 16 vCPUs (AMD EPYC).", "HSE06 single point, unfinished (80 atoms, 9 k-points, spin-polarised, cell with vacuum): 5.0 h on 32 vCPUs (AMD EPYC).", "r²SCAN single point, with its SCF unconverged, 2 runs (100 atoms, 15 k-points, spin-polarised, cell with vacuum): 51 min to 2.4 h each on 16 vCPUs (AMD EPYC).", "r²SCAN single point, out of memory (100 atoms, 15 k-points, spin-polarised, cell with vacuum): 3 s on 32 vCPUs (AMD EPYC).", "Together these used 663 vCPU-hours."]}}